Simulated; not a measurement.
{"formula": "Pd12Pt3Cu", "space_group": "P4/mmm", "property": "relaxed structure and formation energy", "method": {"name": "r²SCAN", "program": "dft", "known_error": "On alloys and other crystals with few anions or none in our tests, it missed measured formation enthalpies by 0.05 eV per atom and volumes by 1.5% on average. Its competing phases and elements may have used any of our builds. Put on one zero, their energies agreed within 0.13 meV per atom in nine of ten, but about one magnetic run in fifty ended in another state."}, "notes": ["A learned potential took the relaxation's first steps, and DFT finished it. No distortion of lower symmetry was looked for, except any that an order of spins or orbitals brings, so the crystal may be unstable against one.", "The values with spin–orbit coupling rest on a further run, with no atom moved and the spins started along c. All the others leave it out.", "The hull is built from a list of measured and predicted phases of these elements, in the same method. Most of those were relaxed by a learned potential and then loosely by DFT, which in a few left the potential's cell as it was.", "In our tests the cohesive energies of 22 transition metals missed by 0.4 eV per atom on average, and a compound carries its elements' errors in proportion.", "The states at the Fermi level are averaged over about 0.1 eV.", "A label such as Pd1 counts that element's sites, in the structure's order.", "The formation energy is relative to fcc Pd (ferromagnetic in r²SCAN, unlike the real metal; the moments lower that metal by about 10 meV per Pd atom), fcc Pt and fcc Cu.", "Our list of phases has no other structure of this formula, so none was compared.", "The magnetic orders were compared without spin–orbit coupling, which is strong on Pt, and can change which is lowest."], "caution": "Some of these results are doubtful; see the notes after them.", "values": {"formation_energy_eV_per_atom": -0.027, "energy_above_hull_meV_per_atom": 15, "cohesive_energy_eV_per_atom": 4.41, "band_gap_eV": 0.0, "states_at_fermi_level_per_eV_per_atom": 1.29, "unenhanced_sommerfeld_coefficient_mJ_per_K2_per_mol_of_atoms": 3.05, "density_g_per_cm3": 13.49, "volume_Å3_per_atom": 14.81, "magnetic_order": "ferromagnetic", "kind_of_order_is_decided_in_this_method": true, "net_moment_μB_per_formula_unit": 5.53, "formation_energy_with_spin_orbit_eV_per_atom": -0.031, "band_gap_with_spin_orbit_eV": 0.0, "states_at_fermi_level_with_spin_orbit_per_eV_per_atom": 1.39, "dimensions_of_bonding": 3, "is_polar": false, "nearest_neighbours_Å": {"Pd–Cu": 2.71, "Pd–Pd": 2.71, "Pd–Pt": 2.76}, "neighbours": {"Pd1, Pd3 and Pd4": "4 Pt at 2.76 to 2.78 Å and 8 Pd at 2.76 to 2.78 Å [cuboctahedron]", "Pd2": "8 Pd at 2.71 Å and 4 Cu at 2.76 Å [cuboctahedron]", "Pd5": "8 Pd (2 at 2.71, 4 at 2.76 and 2 at 2.77 Å), 2 Cu at 2.71 Å and 2 Pt at 2.78 Å [cuboctahedron]", "Pt1 and Pt2": "12 Pd at 2.76 to 2.78 Å [cuboctahedron]", "Cu": "12 Pd (8 at 2.71 and 4 at 2.76 Å) [cuboctahedron]"}, "shortest_distances_of_other_pairs_Å": {"Pt–Cu": 3.87, "Pt–Pt": 3.9, "Cu–Cu": 3.9}, "lowest_mixture_of_other_formulas": [{"formula": "Pd7Pt", "space_group": "Fm-3m", "share_of_atoms": 0.5, "formation_energy_eV_per_atom": -0.015, "structure_is_from": "Alexandria"}, {"formula": "Pd5Pt2Cu", "space_group": "Immm", "share_of_atoms": 0.5, "formation_energy_eV_per_atom": -0.067, "structure_is_by_analogy": true}], "energy_above_that_mixture_meV_per_atom": 15}, "structure": {"cell": {"a": 3.897, "c": 15.604}, "sites": [["Pd", "1a", 0, 0, 0], ["Pd", "1b", 0, 0, 0.5], ["Pd", "2g", 0, 0, 0.2536], ["Pd", "4i", 0, 0.5, 0.1266], ["Pd", "4i", 0, 0.5, 0.3797], ["Pt", "1c", 0.5, 0.5, 0], ["Pt", "2h", 0.5, 0.5, 0.2522], ["Cu", "1d", 0.5, 0.5, 0.5]], "relaxed_in": "r²SCAN", "before_relaxation": {"source": "a calculated one from the Alexandria database", "space_group": "P4/mmm", "cell": {"a": 3.938, "c": 15.745}, "sites": [["Pd", "1a", 0, 0, 0], ["Pd", "1b", 0, 0, 0.5], ["Pd", "2g", 0, 0, 0.2537], ["Pd", "4i", 0, 0.5, 0.1262], ["Pd", "4i", 0, 0.5, 0.3794], ["Pt", "1c", 0.5, 0.5, 0], ["Pt", "2h", 0.5, 0.5, 0.2515], ["Cu", "1d", 0.5, 0.5, 0.5]]}}, "notes_on_the_results": {"notes": ["The relaxed crystal is itself among the listed phases, one from Alexandria.", "DFT often gives a metal weak moments that the real one lacks, so this one's may not be real.", "Spin–orbit coupling takes its largest spin moment from 0.41 to 0.26 μB."]}, "run_times": {"relaxation_and_ground_state": ["The learned potential PET-MAD, first guess at the structure, which DFT may not use (16 atoms): 12 s on 4 vCPUs (AMD EPYC).", "r²SCAN single point, 14 runs (16 atoms): from 31 s (196 k-points, light settings) to 3.2 min (196 k-points, spin-polarised, light settings) on 4 vCPUs (Intel Xeon), summing to 18 min.", "r²SCAN single point, 2 runs (16 atoms, 864 k-points): 17 s and 28 s (spin-polarised) on 16 vCPUs (AMD EPYC).", "r²SCAN relaxation, 3 runs (16 atoms): from 28 s (864 k-points, 5 steps) to 83 s (864 k-points, spin-polarised, 4 steps) on 16 vCPUs, summing to 3.0 min.", "r²SCAN single point with band energies (16 atoms, 864 k-points, bands at 111 k-points, spin-polarised): 66 s on 16 vCPUs (AMD EPYC).", "r²SCAN single point with density of states (16 atoms, 98 k-points, 784-point k-mesh for the density of states, spin-polarised): 27 s on 16 vCPUs (AMD EPYC).", "r²SCAN+SOC single point with density of states (16 atoms, 98 k-points, 784-point k-mesh for the density of states): 2.3 min on 16 vCPUs (Intel Xeon).", "Together these used 3.2 vCPU-hours."]}}